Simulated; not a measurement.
{"layers_of": "N", "formula": "N", "series": "Only the coverage changes.", "face": "Cu(111)", "about": "Part of a network of reactions for the thermal atomic layer deposition of Cu on itself. The slab was cut from the crystal at rev-vdW-DF2's lattice (a = 3.608 Å), and is 6.2 Å thick, with its lowest 50% of atoms held. In rev-vdW-DF2's tests of this slab with Cl, CO and an adatom, a finer k-mesh than the energies' moved an energy of adsorption by up to 0.02 eV (1.4%), a wider cell (where the site was the same) by 0.03 eV (2.2%), and more held layers by 0.04 eV (3.0%), where the percentages are of those energies' mean size.", "method": "Plane-wave PAW DFT in our DFT code. rev-vdW-DF2 made the structures and vibrations, from starts that learned potentials proposed, and r²SCAN+rVV10, optB88-vdW and RPBE are single points on those structures. optB88-vdW is close kin to rev-vdW-DF2, so their agreement shows little. RPBE has no dispersion, so it binds large fragments too weakly, to the slab and to each other. A star marks what is adsorbed. Energies are electronic, with no zero-point energy unless they say so. PET-MAD ran with D3 dispersion. The slab is Cu64, with its lowest 32 atoms held, in a cell of 0.90 nm² by 20 Å, with a dipole correction. Its k-mesh is 2×2 shifted for structures and 4×4 shifted for energies, which are extrapolated from a Gaussian smearing of 0.2 eV. Each energy had a search for lower electronic states. rev-vdW-DF2's also tested for a magnet, and the other methods have spin only where it found one. Each layer is the lowest that was found with every copy whole and touching the slab, and with no atom of the slab over about 1.8 Å from its site. It has to repeat with the cell, so an order that doesn't fit is missed. Copies may not come within bonding distance, of about 1.25 single bonds, except by metal, Si or B atoms, or as bare P. Nothing here tests a layer against breaking up, or against a compound of the film.", "known_errors": ["Against 9 binding energies of H, O and small molecules on Ru, Rh and Ir, derived from measurements, the mean absolute error was 0.33 eV (29% of the mean size) in rev-vdW-DF2, 0.49 (43%) in r²SCAN+rVV10, 0.33 (29%) in optB88-vdW and 0.29 (25%) in RPBE. In rev-vdW-DF2, all of them were too strong. RPBE's error is mostly that of NH₃ and two alkanes, which it binds too weakly or not at all. In rev-vdW-DF2, 7 differences between them of over 0.2 eV (0.61 on average) were 25% off, and 100% had the right sign. So rev-vdW-DF2 missed our pass mark (0.2 eV and 25%, with differences under 50% off and 85% right in sign). Trends between faces are barely tested. No measured case had a halogen, a precursor or a large ligand, or was on Mo or a compound.", "Against the 7 densest layers seen in vacuum on Ru and Rh, the mean absolute error was 0.10 of a layer (17% of the mean size) in rev-vdW-DF2, 0.14 (23%) in r²SCAN+rVV10, 0.10 (17%) in optB88-vdW and 0.08 (14%) in RPBE. Ours end where one more molecule binds by under 30 kT, partly at assumed temperatures, and Cl's and Br's were 56% and 31% too dense in rev-vdW-DF2, though slow sticking may limit the measured ones. Against 2 measured falls of binding with coverage on Ru, the mean absolute error was 0.18 eV (41% of the mean size) in rev-vdW-DF2, 0.15 (34%) in r²SCAN+rVV10, 0.18 (40%) in optB88-vdW and 0.07 (16%) in RPBE. So rev-vdW-DF2 met our pass mark (20% in the layers, and 0.2 eV and 50% in the falls). No measured case was of a large ligand, or on Mo or a compound.", "For 42 random fragments and faces, a search twice as long from another seed differed by 0.010 eV a copy on average over 216 counts (4% of their mean change with coverage), and 0.24 at worst, where no atom of the slab had moved by over 0.8 Å. Where one had, it was 0.037 eV a copy on average over 69 counts (11% of their mean change with coverage), and 0.23 at worst.", "In 54 random cases with no spin in the narrower cells, VASP's r²SCAN+rVV10 gave the changes in a copy's mean energy with coverage within 0.011 eV of this program's on average (2.4% of their mean size), and 0.05 eV at worst."], "search": "At each count the learned potential PET-MAD began 64 to 96 relaxations, of ordered and random arrangements and of changes to the lowest. Another learned potential also ranked the lowest, with short anneals. DFT relaxed up to 4 of each count, and a lower one may exist.", "reaction": "½ N2(g) → N*", "how_to_read": "A further copy's energy is the mean for those added since the row before. Structures have z from the clean slab's highest atom. Only the last listed copy vibrates, with everything else still, and it needn't be a typical one.", "clean_face_in_rev-vdW-DF2": {"sides_Å": [[10.2, 0.0], [-5.1, 8.84]], "repeats_of_its_smallest_cell": 16, "work_function_eV": 5.02, "highest_atoms_Å": "Cu -0.03 1.49 -2.06; Cu -1.30 3.70 -2.06; Cu -2.58 5.91 -2.06; Cu -3.85 8.12 -2.06; Cu 2.52 1.49 -2.06; Cu 1.25 3.70 -2.06; Cu -0.03 5.91 -2.06; Cu -1.30 8.12 -2.06; Cu 5.08 1.49 -2.06; Cu 3.80 3.70 -2.06; Cu 2.52 5.91 -2.06; Cu 1.25 8.12 -2.06; Cu 7.63 1.49 -2.06; Cu 6.35 3.70 -2.06; Cu 5.07 5.91 -2.06; Cu 3.80 8.12 -2.06; Cu 1.24 0.75 0.00; Cu -0.03 2.96 0.00; Cu -1.31 5.17 0.00; Cu -2.58 7.38 0.00; Cu 3.80 0.75 0.00; Cu 2.52 2.96 0.00; Cu 1.24 5.17 0.00; Cu -0.03 7.38 0.00; Cu 6.35 0.75 0.00; Cu 5.07 2.96 0.00; Cu 3.80 5.17 0.00; Cu 2.52 7.38 0.00; Cu 8.90 0.75 0.00; Cu 7.62 2.96 0.00; Cu 6.35 5.17 0.00; Cu 5.07 7.38 0.00"}, "layers": [{"copies": 1, "per_nm²": 1.1, "each_further_copy_eV": {"rev-vdW-DF2": 1.29, "r²SCAN+rVV10": 1.1, "optB88-vdW": 1.32, "RPBE": 1.73, "range": "0.63 eV, 46% of their mean size (0.22 eV without RPBE)", "signs": "agree"}, "in_rev-vdW-DF2": {"copies_by_their_bonds": {"N to 3 Cu": 1}, "bonds_to_the_slab_Å": {"N–Cu": "1.83"}, "mean_bader_charge_e": -0.9, "work_function_eV": 5.25, "largest_move_of_a_slab_atom_Å": 0.13, "the_last_copy's_wavenumbers_cm-1": "458 470 472", "structure_Å": "N -5.13 8.85 1.05"}}, {"copies": 4, "per_nm²": 4.4, "mean_of_all_copies_eV": {"rev-vdW-DF2": 0.91, "r²SCAN+rVV10": 0.63, "optB88-vdW": 0.95, "RPBE": 1.52}, "in_rev-vdW-DF2": {"copies_by_their_bonds": {"N to 5 Cu": 2, "N to 4 Cu": 2}, "bonds_to_the_slab_Å": {"N–Cu": "1.83 to 2.04"}, "to_the_nearest_other_copy_Å": "3.67", "mean_bader_charge_e": -1.09, "work_function_eV": 5.12, "largest_move_of_a_slab_atom_Å": 1.39, "the_last_copy_is_bonded": "N to 5 Cu", "the_last_copy's_wavenumbers_cm-1": "246 659 709", "structure_Å": "N 1.42 8.02 0.05; N 2.33 4.55 0.85; N -5.33 8.97 0.85; N -1.13 3.60 0.06"}}, {"copies": 6, "per_nm²": 6.7, "mean_of_all_copies_eV": {"rev-vdW-DF2": 0.97, "r²SCAN+rVV10": 0.81, "optB88-vdW": 0.97, "RPBE": 1.46}, "in_rev-vdW-DF2": {"copies_by_their_bonds": {"N to 5 Cu": 3, "N to 4 Cu": 3}, "bonds_to_the_slab_Å": {"N–Cu": "1.81 to 2.09"}, "to_the_nearest_other_copy_Å": "3.59 to 3.64", "copies_under_a_slab_atom": 3, "mean_bader_charge_e": -1.09, "work_function_eV": 5.21, "largest_move_of_a_slab_atom_Å": 1.68, "the_last_copy_is_bonded": "N to 4 Cu", "the_last_copy's_wavenumbers_cm-1": "357 394 654", "structure_Å": "N 5.29 1.80 0.03; N -1.97 6.35 1.43; N -1.49 3.02 -0.11; N 4.89 5.62 0.19; N 1.87 2.28 1.00; N 1.59 6.89 1.25"}}, {"copies": 8, "per_nm²": 8.9, "mean_of_all_copies_eV": {"rev-vdW-DF2": 1.19, "r²SCAN+rVV10": 1.03, "optB88-vdW": 1.19, "RPBE": 1.67}, "in_rev-vdW-DF2": {"copies_by_their_bonds": {"N to 4 Cu": 4, "N to 5 Cu": 3, "N to 6 Cu": 1}, "bonds_to_the_slab_Å": {"N–Cu": "1.80 to 2.19"}, "to_the_nearest_other_copy_Å": "3.09 to 3.59", "copies_under_a_slab_atom": 3, "mean_bader_charge_e": -1.08, "work_function_eV": 5.26, "largest_move_of_a_slab_atom_Å": 1.59, "the_last_copy_is_bonded": "N to 4 Cu", "the_last_copy's_wavenumbers_cm-1": "311 547 717", "structure_Å": "N 5.29 1.97 0.10; N 9.61 -0.56 -0.24; N -2.15 6.14 1.22; N 2.31 4.26 -0.63; N -1.20 3.03 -0.13; N 5.11 5.24 1.57; N 2.02 1.70 1.08; N 1.15 7.36 1.04"}}, {"copies": 10, "per_nm²": 11.1, "mean_of_all_copies_eV": {"rev-vdW-DF2": 1.47, "r²SCAN+rVV10": 1.32, "optB88-vdW": 1.46, "RPBE": 1.93}, "in_rev-vdW-DF2": {"copies_by_their_bonds": {"N to 4 Cu": 4, "N to 5 Cu": 3, "N to 3 Cu": 1, "N to 7 Cu": 1, "N to 6 Cu": 1}, "bonds_to_the_slab_Å": {"N–Cu": "1.83 to 2.30"}, "to_the_nearest_other_copy_Å": "2.65 to 3.33", "copies_under_a_slab_atom": 5, "mean_bader_charge_e": -1.03, "work_function_eV": 5.64, "largest_move_of_a_slab_atom_Å": 1.6, "the_last_copy_is_bonded": "N to 4 Cu", "the_last_copy's_wavenumbers_cm-1": "344 372 583", "structure_Å": "N 0.28 5.52 1.50; N 4.26 1.81 1.47; N -2.11 6.66 1.76; N 9.64 -0.20 -0.14; N 5.07 5.34 1.35; N 1.11 2.27 -0.41; N -1.24 3.58 -0.07; N 0.80 8.29 0.24; N 2.08 4.84 -0.75; N 7.86 1.40 1.34"}}], "denser_layers": "With 11 copies DFT's relaxations left no such layer: two copies came within bonding distance (1 start); one of the slab's atoms left its site (1 start). So the last row is where the search ended, and a real layer may saturate before or after it.", "lower_structures": ["In rev-vdW-DF2, with 8 in the cell, a start in which one of the slab's atoms left its site ended 1.61 eV a cell lower, so that layer is at best metastable.", "In rev-vdW-DF2, with 10 in the cell, a start in which one of the slab's atoms left its site ended 1.03 eV a cell lower, so that layer is at best metastable."], "doubts": ["Some of these results are doubtful; see the notes after them."], "notes_on_the_results": {"doubts": ["The layer of 9 has no energy. In DFT one of the slab's atoms left its site.", "With 4, 6, 8, 10 in the cell, atoms of the slab move by up to 1.7 Å, which the listed structures don't show. So those energies include a lifting of atoms or a rebuilding of the face, which wasn't searched for itself. They can lie several eV a cell above the lowest, so no further copy's energy is listed between such a row and the next."]}, "run_times": ["a search for a fragment's layers with the learned potential PET-MAD (76 atoms): 2,586 s on 16 vCPUs (AMD EPYC).", "anneals by molecular dynamics, and relaxations with a learned potential, and not DFT, 8 runs (65 to 76 atoms): 92 to 124 s each on one shared H100.", "relaxations with a learned potential, and not DFT, 8 runs (65 to 76 atoms): 1 to 4 s each on one shared H100.", "rev-vdW-DF2 relaxation of a slab in our DFT code, 26 runs (64 to 76 atoms): 27 to 1,012 s each on 16 vCPUs (AMD EPYC, Intel Xeon).", "rev-vdW-DF2 single point on a slab in our DFT code, with a search for lower electronic states, 7 runs (64 to 74 atoms): 17 to 555 s each on 16 vCPUs (AMD EPYC, Intel Xeon).", "r²SCAN+rVV10 single point on a slab in our DFT code, with a search for lower electronic states, 6 runs (64 to 74 atoms): 143 to 273 s each on 16 vCPUs (AMD EPYC, Intel Xeon).", "optB88-vdW single point on a slab in our DFT code, with a search for lower electronic states, 6 runs (64 to 74 atoms): 35 to 101 s each on 16 vCPUs (AMD EPYC, Intel Xeon).", "RPBE single point on a slab in our DFT code, with a search for lower electronic states, 6 runs (64 to 74 atoms): 31 to 88 s each on 16 vCPUs (AMD EPYC, Intel Xeon).", "rev-vdW-DF2 force constants of an adsorbate by finite differences in our DFT code, 5 runs (65 to 74 atoms): 70 to 207 s each on 16 vCPUs (AMD EPYC, Intel Xeon)."]}